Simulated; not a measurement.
{"formula": "Th2TiN4", "space_group": "Cmce", "property": "orbital make-up of the electronic states", "method": {"name": "r²SCAN, with Löwdin's projections of the states", "program": "our DFT code", "known_error": "In our tests on 61 crystals, our DFT code and VASP agreed within 0.05 eV on a centre and 1 point on a share nine times in ten, but another choice of orbitals often changes a share by 10 to 60% of itself, and typically moves a centre by 0.1 eV, or by 0.3 for an early metal's d and 0.7 for a metal's p."}, "notes": ["Our DFT code projects the states on free atoms' orbitals, made orthogonal by Löwdin's method, and our own script averages over energy, so counts and shares are approximate.", "A shell's centre is the mean energy of the middle 80% of its filled states, over all its element's atoms, and its marks are the means around their 10% and 90% points. Its count includes its share of the bonds, so a formally empty shell has one too.", "What a shell has below the lowest energy that is counted, as in the 2s bands of N, O and F, is left out, so its count can be short.", "Energies are from the valence-band top, and states are counted down to −12 eV. A shell may have gaps between its marks, so its centre is a mean and needn't be a level. Weight in a distant band can pull a mark far out, and the centre too.", "The shares of the highest filled and the lowest empty state are means over any states that are degenerate with them. Those within 0.3 eV can differ, since a flatter band nearby can outweigh that state.", "In reality the 5f states of Th are much changed by spin–orbit coupling and by correlation, which are left out, so their figures are only a rough guide.", "The rest of the states lies in shells that aren't named, such as most elements' outer s, or in no orbital, as between the atoms. Most metals' empty p shells aren't projected on, so their neighbours' counts and shares take in part of that weight.", "The d shell of Th is wide enough to take in part of the neighbours' states, so its weight in the filled states can be too high.", "The f shell of Th is empty in the free atom, so its count is mixed in from other states, and its weight in the filled states depends much on the projection.", "r²SCAN puts the empty f levels of Th too low, so their share of the lowest empty states can be too high.", "These states are calculated without spin–orbit coupling, which would split Th 5f and Th 6d."], "values": {"filled_shells": {"Th 6d": {"electrons_per_atom": 1.6, "centre_eV": -3.16, "lower_mark_eV": -4.6, "upper_mark_eV": -1.7}, "Th 5f": {"electrons_per_atom": 0.6, "centre_eV": -2.06, "lower_mark_eV": -3.9, "upper_mark_eV": -0.9}, "Ti 3d": {"electrons_per_atom": 2.1, "centre_eV": -3.41, "lower_mark_eV": -4.7, "upper_mark_eV": -1.6}, "N 2p": {"electrons_per_atom": 4.0, "centre_eV": -2.66, "lower_mark_eV": -4.5, "upper_mark_eV": -1.0}}, "shares_within_0.3_eV_of_the_valence_band_top_percent": {"N 2p": 86, "Ti 3d": 5, "Th 5f": 4, "Th 6d": 2, "the rest": 4}, "shares_within_0.3_eV_of_the_conduction_band_bottom_percent": {"Ti 3d": 70, "Th 6d": 10, "Th 5f": 10, "N 2p": 8, "the rest": 1}, "shares_of_the_highest_filled_state_percent": {"N 2p": 92, "Th 5f": 4, "Th 6d": 1, "the rest": 3}, "shares_of_the_lowest_empty_state_percent": {"Ti 3d": 77, "Th 6d": 13, "Th 5f": 9, "the rest": 1}}, "structure": {"cell": {"a": 5.552, "b": 12.429, "c": 5.642}, "sites": [["Th", "8f", 0, 0.141, 0.4872], ["Ti", "4a", 0, 0, 0], ["N", "8e", 0.25, 0.4837, 0.25], ["N", "8f", 0, 0.1746, 0.0609]], "relaxed_in": "r²SCAN", "starting_structure": "a calculated one from the Alexandria database"}, "ground_state": {"method": "r²SCAN", "program": "our DFT code", "energy_above_hull_meV_per_atom": 0, "magnetic_order": "none"}, "notes_on_the_results": {"notes": ["The remaining notes are on the crystal's structure and ground state.", "At its size, the gap in r²SCAN is typically 20 to 40% too narrow, by our tests, and can be under half the real one."]}, "run_times": {"this_property": ["Our DFT code, r²SCAN single point with density of states (14 atoms, 180 k-points, 1,210-point k-mesh for the density of states): 26 s on 16 vCPUs (AMD EPYC)."]}}